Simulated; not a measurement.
{"title": "H* + H* → H₂(g), at two bonded surface atoms (Sc–H and N–H) on GaN(10-10)", "sort": "recombinative desorption", "process": "epitaxy on GaN from the vapour, or its doping, pretreatment or contamination", "equation": "H* + H* → H₂(g)", "surface": "GaN(10-10): the unreconstructed m-plane. It is clean but for the reacting site. The site is two bonded surface atoms (Sc and N), which each bear H. In the equation, * marks a group on the surface.", "series": [{"series": "recombinative desorption, as the site's atoms change (reaction: H* + H* → H₂(g); crystal: GaN; face: (10-10); cover of the other sites: none; site: two bonded surface atoms)", "what_changes": "the site's atoms", "here": "at two bonded surface atoms (Sc–H and N–H)"}, {"series": "recombinative desorption, as the reaction changes (crystal: GaN; face: (10-10); cover of the other sites: none; site: two bonded surface atoms; site's atoms: Sc and N)", "what_changes": "the reaction", "here": "H* + H* → H₂(g), at two bonded surface atoms (Sc–H and N–H)"}], "method": {"slab": "The slab has 6 atomic layers, and was built at the bulk's r²SCAN+rVV10 lattice constants. Its lowest two layers are held, as is the underside's ending of H. The top's reconstruction and cover were chosen, and weren't tested against others. For this record DFT relaxed all but the 48 held atoms of the slab's 114 (Ga₄₇ScN₄₈H₁₈), in a periodic cell of 12.71 by 10.35 Å at 90° (1.32 nm²) that is 22.5 Å high.", "dft": "Plane-wave PAW DFT in our DFT code, with a cutoff of 510 eV (around which the plane waves fade out), a 2×2 mesh of k-points shifted from Γ by 0.5 and 0.5 of a step, Gaussian smearing of 0.02 eV and a dipole correction. Each gas is one molecule in a box, at the same cutoff. Structures were converged on r²SCAN+rVV10's own forces, to 0.03 eV/Å unless a doubt says otherwise, by our optimiser, in which a learned potential only chooses the next point. Each energy is then a single point with a search for lower electronic states, magnetic ones included. The values in HSE06-D3(BJ), rev-vdW-DF2, RPBE and ωB97M-V are such single points on r²SCAN+rVV10's structures, and not those methods' own minima or saddles. RPBE has no dispersion term, so can put a state that dispersion binds, as it does a large adsorbed molecule, far too high.", "search": "Paths were searched with the potential PET-MAD (PET-MAD-S 1.6, learned from r²SCAN without spin), with D3(BJ) added. From 1 choice of reacting atoms it relaxed 95 poses with the bonds half made, tried to climb from 1 of them to saddles, and drove the bonds from 10 other starts, and found 11 paths, repeats included. 2 of the lowest paths were then tried in DFT. The record gives one that runs downhill from the gas if there is one, and otherwise the lowest, preferring those without side reactions. Each saddle has a negative curvature in DFT, and was followed down on both sides. A lower path, or another reaction altogether, may exist.", "zero_point_terms": "They are harmonic, from the vibrations of 8 atoms at and around the reacting bonds, with all the others held. Each is for r²SCAN+rVV10's own states, and needn't suit a method whose value is between others.", "warnings": "The optimiser's points go through the program's interface for dynamics, which can warn of a trajectory's energy whenever the search jumps to an unrelated structure. A real change of electronic state at a given structure shows against its single point, and is then listed as a doubt."}, "known_errors": ["This sort of step missed our check against measurements. Against 6 measured barriers to the desorption of H₂ from Si, Ge and diamond, and of HCl and HBr from Ge, with zero-point terms added and the lowest of our mechanisms for each, r²SCAN+rVV10 was off by 0.33 eV on average (15% of their mean size), and too high in 4. On the same structures the error was 0.34 eV (15%) in HSE06-D3(BJ), 0.43 eV (19%) in rev-vdW-DF2, 0.49 eV (21%) in RPBE. Of 8 differences over 0.3 eV between those cases, r²SCAN+rVV10 had the right sign in 8, and was off by 0.63 eV (39%) on average. Most of the references rest on desorption peaks with an assumed prefactor, and are uncertain by about 15%. The largest misses, on diamond, are each for one mechanism. ", "In 94 random steps of this kind, a second search with two to four times the tries found a path more than 0.1 eV lower, or one with no barrier, in 6, where barriers averaged 1.0 eV. Six slower ones hadn't ended, and neither search can find a mechanism that wasn't among its routes.", "On our structures, mostly of non-metals, VASP's single points repeated 133 of r²SCAN+rVV10's barriers to 0.008 eV on average (1% of their mean size), and 159 reaction energies to 0.012 eV (1%). A finer k-mesh moved such values by under 0.01 eV on average (under 1%), and by 0.17 eV at most.", "Energies are electronic ones, extrapolated to no smearing, with no zero-point, thermal or entropy terms and no spin–orbit coupling. They hold for this slab and coverage, and the slab's size wasn't varied for this case."], "reacting_bonds": {"site_and_mechanism": "the two groups join and leave", "bonds_to_form": ["H113–H114"], "bonds_to_break": ["Sc2–H113", "N6–H114"]}, "outcome": "One saddle was found on the path.", "values": [{"quantity": "barrier", "definition": "The energy of the saddle less that of the surface before the step.", "eV": {"r²SCAN+rVV10": 0.84, "HSE06-D3(BJ)": 0.98, "rev-vdW-DF2": 0.75, "RPBE": 0.8, "ωB97M-V": 1.19}, "agreement": "The slab's 4 methods with dispersion span 0.44 eV, or 52% of r²SCAN+rVV10's value.", "zero_point_term_to_add_eV": {"r²SCAN+rVV10": -0.07}}, {"quantity": "reverse barrier", "definition": "The energy of the saddle less that of the path's end.", "eV": {"r²SCAN+rVV10": 0.29, "HSE06-D3(BJ)": 0.23, "rev-vdW-DF2": 0.34, "RPBE": 0.4, "ωB97M-V": 0.36}, "agreement": "The slab's 4 methods with dispersion span 0.13 eV, or 45% of r²SCAN+rVV10's value.", "zero_point_term_to_add_eV": {"r²SCAN+rVV10": -0.03}}, {"quantity": "largest rise", "definition": "Each method's own largest rise from one state to a later one, between the reactants and the products, among the states that it calculated. In r²SCAN+rVV10 it's from the surface before the step to the saddle.", "eV": {"r²SCAN+rVV10": 0.84, "HSE06-D3(BJ)": 1.04, "rev-vdW-DF2": 0.75, "RPBE": 0.8, "ωB97M-V": 1.19}, "agreement": "The slab's 4 methods with dispersion span 0.44 eV, or 52% of r²SCAN+rVV10's value.", "zero_point_term_to_add_eV": {"r²SCAN+rVV10": -0.07}}, {"quantity": "reaction energy", "definition": "The energy of the products apart less that of the surface before the step. It's negative where the step releases energy. The surface after is the lowest of 2 relaxed forms.", "eV": {"r²SCAN+rVV10": 0.83, "HSE06-D3(BJ)": 1.04, "rev-vdW-DF2": 0.66, "RPBE": 0.52, "ωB97M-V": 1.09}, "agreement": "The slab's 4 methods with dispersion agree on the sign, and span 0.43 eV, or 52% of r²SCAN+rVV10's value. RPBE, without dispersion, has the same sign as r²SCAN+rVV10.", "zero_point_term_to_add_eV": {"r²SCAN+rVV10": -0.16}}, {"quantity": "reaction energy before anything leaves", "definition": "The energy of the path's end less that of the surface before the step.", "eV": {"r²SCAN+rVV10": 0.55, "HSE06-D3(BJ)": 0.75, "rev-vdW-DF2": 0.41, "RPBE": 0.4, "ωB97M-V": 0.83}, "agreement": "The slab's 4 methods with dispersion agree on the sign, and span 0.42 eV, or 76% of r²SCAN+rVV10's value. RPBE, without dispersion, has the same sign as r²SCAN+rVV10.", "zero_point_term_to_add_eV": {"r²SCAN+rVV10": -0.05}}, {"quantity": "desorption energy of what leaves", "definition": "The energy of the products apart less that of the path's end. It includes the surface's relaxation afterwards, and no barrier to it was searched for.", "eV": {"r²SCAN+rVV10": 0.28, "HSE06-D3(BJ)": 0.29, "rev-vdW-DF2": 0.25, "RPBE": 0.12, "ωB97M-V": 0.26}, "agreement": "The slab's 4 methods with dispersion agree on the sign, and span 0.04 eV, or 14% of r²SCAN+rVV10's value. RPBE, without dispersion, has the same sign as r²SCAN+rVV10.", "zero_point_term_to_add_eV": {"r²SCAN+rVV10": -0.12}}], "rate_constants": {"about": "log₁₀ of rates in s⁻¹ over one saddle at one site, by harmonic transition-state theory. Each takes its method's energies, and r²SCAN+rVV10's quantum vibrations of the atoms that the zero-point terms cover, with those under 50 cm⁻¹ raised to that. The spread is that of the methods with dispersion. It isn't the whole error, since tunnelling, other paths, anharmonic motion and the other atoms' entropy are left out. None is given where a barrier is too low for the theory, or from a molecule that the method binds by under 3kT. They haven't been checked against measurements, and aren't rates of growth or etching.", "tables": [{"of": "From the surface before the step over the saddle.", "rates": [{"celsius": 700, "log10_per_second": {"r²SCAN+rVV10": 8.8, "HSE06-D3(BJ)": 8.1, "rev-vdW-DF2": 9.2, "RPBE": 9.0, "ωB97M-V": 7.0}, "spread_in_decades": 2.2}, {"celsius": 900, "log10_per_second": {"r²SCAN+rVV10": 9.5, "HSE06-D3(BJ)": 8.9, "rev-vdW-DF2": 9.8, "RPBE": 9.6, "ωB97M-V": 8.0}, "spread_in_decades": 1.8}, {"celsius": 1100, "log10_per_second": {"r²SCAN+rVV10": 9.9, "HSE06-D3(BJ)": 9.4, "rev-vdW-DF2": 10.3, "RPBE": 10.1, "ωB97M-V": 8.7}, "spread_in_decades": 1.6}]}]}, "states": {"about": "All of these are r²SCAN+rVV10's, unless a key names another method. An atom's number is its place in the cell, and a bonded neighbour is any atom within about 1.3 times the sum of the covalent radii, which at a saddle can be a mere contact. Energies count from the surface before the step, with any arriving gas far away. An imaginary wavenumber is from DFT's curvature along a direction that the optimiser's model gave, so its size is a lower limit. Stiff vibrations are the harmonic ones above 1300 cm⁻¹, of the atoms around the reacting bonds alone. A slab's gap and edges are those of the whole thin slab at its k-points, surface states and underside included, so they aren't the material's own. Those points omit Γ, so they can overstate even the slab's gap, and serve only to compare states. Where a molecule has no bound empty level, its LUMO is a state of its box. The dipole is the whole cell's, and is positive where its positive end is on top.", "in_order": [{"state": "the surface before the step", "is": "a minimum", "energy_eV": 0.0, "lengths_Å": {"H113–H114": 2.77, "Sc2–H113": 1.86, "N6–H114": 1.03}, "stiff_vibrations_per_cm": [1482, 3396], "bonded_neighbours_Å": {"Sc2": "H113 1.86, N23 2.09, N22 2.09, N6 2.15", "N6": "H114 1.03, Ga26 1.93, Ga27 1.93, Sc2 2.15", "H113": "Sc2 1.86", "H114": "N6 1.03"}, "bader_charges_e": {"Sc2": 1.93, "N6": -1.52, "H113": -0.65, "H114": 0.36}, "gap_eV": {"r²SCAN+rVV10": 2.59, "HSE06-D3(BJ)": 3.46}, "band_edges_from_the_vacuum_eV": {"r²SCAN+rVV10": {"highest_filled": -6.11, "lowest_empty": -3.53}, "HSE06-D3(BJ)": {"highest_filled": -6.56, "lowest_empty": -3.11}}, "dipole_e_Å": -0.11}, {"state": "the path's start", "is": "a minimum", "energy_eV": 0.0, "lengths_Å": {"H113–H114": 2.74, "Sc2–H113": 1.86, "N6–H114": 1.03}}, {"state": "the saddle", "is": "a saddle", "energy_eV": 0.84, "lengths_Å": {"H113–H114": 0.99, "Sc2–H113": 2.03, "N6–H114": 1.43}, "angles_deg": {"Sc2–H113–H114": 71, "N6–H114–H113": 151}, "imaginary_wavenumber_per_cm": 1030, "stiff_vibrations_per_cm": [1695, 1756], "bonded_neighbours_Å": {"Sc2": "H114 1.95, H113 2.03, N6 2.00, N22 2.07, N23 2.07", "N6": "Ga26 1.89, Ga27 1.89, Sc2 2.00", "H113": "H114 0.99, Sc2 2.03", "H114": "H113 0.99, Sc2 1.95"}, "bader_charges_e": {"Sc2": 1.89, "N6": -1.57, "H113": -0.42, "H114": 0.27}, "gap_eV": {"r²SCAN+rVV10": 2.73, "HSE06-D3(BJ)": 3.54}, "dipole_e_Å": 0.22}, {"state": "the path's end", "is": "a minimum", "energy_eV": 0.55, "lengths_Å": {"H113–H114": 0.76, "Sc2–H113": 2.38, "N6–H114": 2.68}, "stiff_vibrations_per_cm": [4147], "bonded_neighbours_Å": {"Sc2": "N6 1.93, N23 2.07, N22 2.07, H114 2.28", "N6": "Ga27 1.88, Ga26 1.88, Sc2 1.93", "H113": "H114 0.76", "H114": "H113 0.76, Sc2 2.28"}, "bader_charges_e": {"Sc2": 1.87, "N6": -1.63, "H113": -0.04, "H114": 0.03}, "gap_eV": {"r²SCAN+rVV10": 2.72, "HSE06-D3(BJ)": 3.52}, "dipole_e_Å": 0.56}, {"state": "the surface after the step", "is": "a minimum", "bonded_neighbours_Å": {"Sc2": "N6 1.93, N23 2.07, N22 2.07", "N6": "Ga27 1.88, Ga26 1.88, Sc2 1.93"}, "bader_charges_e": {"Sc2": 1.87, "N6": -1.65}, "gap_eV": {"r²SCAN+rVV10": 2.66, "HSE06-D3(BJ)": 3.42}, "band_edges_from_the_vacuum_eV": {"r²SCAN+rVV10": {"highest_filled": -5.5, "lowest_empty": -2.84}, "HSE06-D3(BJ)": {"highest_filled": -5.88, "lowest_empty": -2.45}}, "dipole_e_Å": 0.48}, {"state": "the leaving gas", "is": "a molecule of H₂", "lengths_Å": {"H113–H114": 0.74}, "stiff_vibrations_per_cm": [4428], "bonded_neighbours_Å": {"H113": "H114 0.74", "H114": "H113 0.74"}, "bader_charges_e": {"H113": 0.0, "H114": 0.0}, "homo_lumo_gap_eV": {"r²SCAN+rVV10": 10.91, "HSE06-D3(BJ)": 11.48}}]}, "structures": {"about": "Positions in Å of the reacting groups and the atoms that hold them, with the vacuum along +z. The slab is periodic in its plane, so two bonded atoms may be printed a cell apart. The minima and saddles are r²SCAN+rVV10's.", "the path's start": "Sc2 4.77 2.32 14.20; N6 4.77 4.46 13.90; N22 3.12 1.91 12.99; N23 6.41 1.91 12.99; Ga26 3.17 5.12 13.05; Ga27 6.36 5.12 13.05; H113 4.76 2.29 16.06; H114 4.77 4.76 14.88", "the saddle": "Sc2 4.77 2.44 14.13; N6 4.77 4.42 13.86; N22 3.12 1.90 12.98; N23 6.41 1.90 12.98; Ga26 3.19 5.11 13.08; Ga27 6.34 5.11 13.08; H113 4.77 3.35 15.94; H114 4.77 4.04 15.24", "the path's end": "Sc2 4.77 2.48 14.13; N6 4.77 4.40 13.88; N22 3.13 1.91 12.98; N23 6.40 1.91 12.98; Ga26 3.21 5.11 13.09; Ga27 6.32 5.11 13.09; H113 4.76 2.49 16.50; H114 4.77 3.22 16.29"}, "run_times": ["relaxations with the learned potential PET-MAD and D3(BJ) (114 atoms): 66 s on 8 vCPUs (AMD EPYC).", "search for the step's paths with the learned potential PET-MAD and D3(BJ) (114 atoms): 620 s on 16 vCPUs (AMD EPYC).", "r²SCAN+rVV10 relaxation in our DFT code, with the learned potential PET-MAD choosing the steps, 3 runs (112 to 114 atoms): 55 to 203 s each on 16 vCPUs (AMD EPYC, Intel Xeon).", "r²SCAN+rVV10 single point in our DFT code, with a search for lower electronic states, 7 runs (112 to 114 atoms): 119 to 471 s each on 16 vCPUs (AMD EPYC, Intel Xeon, Intel Xeon 6975P-C).", "r²SCAN+rVV10 search for saddles and their ends in our DFT code, with the learned potential PET-MAD choosing the steps (114 atoms): 594 s on 16 vCPUs (AMD EPYC).", "r²SCAN+rVV10 relaxation of a molecule in our DFT code, with the learned potential PET-MAD choosing the steps (2 atoms): 29 s on 8 vCPUs (Intel Xeon).", "r²SCAN+rVV10 single point of a molecule in our DFT code, with a search for lower electronic states (2 atoms): 15 s on 8 vCPUs (AMD EPYC).", "rev-vdW-DF2 single point of a molecule in our DFT code, with a search for lower electronic states (2 atoms): 14 s on 8 vCPUs (Intel Xeon).", "RPBE single point of a molecule in our DFT code, with a search for lower electronic states (2 atoms): 8 s on 8 vCPUs (Intel Xeon).", "HSE06-D3(BJ) single point of a molecule in our DFT code, with a search for lower electronic states (2 atoms): 10 s on 8 vCPUs (AMD EPYC).", "ωB97M-V single point of a molecule in our DFT code, with a search for lower electronic states (2 atoms): 40 s on 8 vCPUs (Intel Xeon).", "rev-vdW-DF2 single point in our DFT code, with a search for lower electronic states (114 atoms): 69 s on 16 vCPUs (AMD EPYC).", "RPBE single point in our DFT code, with a search for lower electronic states (114 atoms): 65 s on 16 vCPUs (AMD EPYC).", "HSE06-D3(BJ) single point in our DFT code, with a search for lower electronic states (114 atoms): 607 s on 16 vCPUs (AMD EPYC).", "ωB97M-V single point in our DFT code, with a search for lower electronic states (114 atoms): 3,582 s on 16 vCPUs (Intel Xeon).", "rev-vdW-DF2 single points on 3 structures in our DFT code, with a search for lower electronic states (114 atoms): 184 s on 16 vCPUs (AMD EPYC).", "RPBE single points on 3 structures in our DFT code, with a search for lower electronic states (114 atoms): 572 s on 16 vCPUs (Intel Xeon).", "HSE06-D3(BJ) single points on 3 structures in our DFT code, with a search for lower electronic states (114 atoms): 3,795 s on 16 vCPUs (AMD EPYC 9755).", "ωB97M-V single points on 3 structures in our DFT code, with a search for lower electronic states (114 atoms): 7,026 s on 16 vCPUs (AMD EPYC).", "r²SCAN+rVV10 force constants by finite differences in our DFT code, 4 runs (112 to 114 atoms): 580 to 1,156 s each on 16 vCPUs (AMD EPYC, AMD EPYC 9755, Intel Xeon).", "r²SCAN+rVV10 force constants by finite differences in our DFT code (2 atoms): 37 s on 8 vCPUs (Intel Xeon)."]}